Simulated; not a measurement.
{"formula": "MgZn7O8", "space_group": "Cm", "property": "large polarons", "method": {"name": "r²SCAN, by Fröhlich's model and Feynman's solution of it, from the band masses, the Born charges and the vibrations at Γ", "program": "dft", "known_error": "In our tests on six simple semiconductors and halides, the electrons' coupling lay within 20% of the value that follows from measurements in five (listed by Devreese, arXiv:cond-mat/0004497) and was half of it in CuCl (whose measured phonon we took from memory), and holes, edges of d or f bands and compounds of Pb, Bi or Po weren't tested."}, "notes": ["Masses are in electron masses, at the polar phonons' energy from each band edge, and α is the Fröhlich coupling. The model leaves out short-range forces, which can trap a carrier whatever its α.", "The remaining notes are on the crystal's structure and ground state.", "The gap of an oxide of Zn, Cd, In or tetravalent Sn in r²SCAN is often half the real one."], "values": {"electron_frohlich_coupling": 0.853, "electron_polaron_binding_meV": 61, "electron_polaron_mass_m_e": 0.28, "hole_frohlich_coupling": 2.37, "hole_polaron_binding_meV": 174, "hole_polaron_mass_m_e": 3.6, "mean_longitudinal_polar_phonon_meV": 71}, "structure": {"cell": {"a": 10.398, "b": 6.478, "c": 7.649, "beta": 132.82}, "sites": [["Mg", "2a", 0, 0, 0], ["Zn", "2a", 0.0854, 0, 0.6678], ["Zn", "2a", 0.5023, 0, 0.0019], ["Zn", "2a", 0.5832, 0, 0.6656], ["Zn", "4b", 0.2499, 0.2514, 0.4994], ["Zn", "4b", 0.3349, 0.2482, 0.167], ["O", "2a", 0.1894, 0, 0.9999], ["O", "2a", 0.2754, 0, 0.6672], ["O", "2a", 0.6926, 0, 0.0006], ["O", "2a", 0.775, 0, 0.6682], ["O", "4b", 0.0245, 0.2493, 0.166], ["O", "4b", 0.441, 0.2505, 0.5001]], "relaxed_in": "r²SCAN", "starting_structure": "an ordered model of a disordered alloy, made by putting other elements into a structure from the Materials Project or the Crystallography Open Database and relaxing it with the learned potential PET-OMat"}, "ground_state": {"method": "r²SCAN", "program": "dft", "energy_above_hull_meV_per_atom": 12, "magnetic_order": "none"}, "notes_on_the_results": {"notes": ["ε∞ is 4.06 and ε₀ is 8.51, and 1/ε∞ − 1/ε₀, as a mean over directions, is 0.129. The longitudinal polar modes that screen most lie between 62 and 75 meV.", "Electrons: the conductivity mass is 0.24, and α uses ⟨√m⟩² = 0.23. Summed over the polar modes, α is 0.85, and with a mean phonon of 71 meV the length √(ħ/2mω) is 15.3 Å. The polaron is bound by 61.5 meV, and its mass is 0.28.", "Holes: the conductivity mass is 2.1, and α uses ⟨√m⟩² = 1.8, over 2 bands. Summed over the polar modes, α is 2.37, and with a mean phonon of 71 meV the length √(ħ/2mω) is 5.5 Å. The polaron is bound by 174 meV, and its mass is 3.6. The bands' mixing, which is left out, would make the polaron heavier. By direction and band, the masses run from about 0.29 to 3.3 or more, so one mass stands for them only roughly. So heavy a carrier, with so short a length, may really be a small polaron, which this model doesn't describe.", "Each band within 0.12 eV of an edge is calculated out to 0.4 Å⁻¹ from it, and interpolated smoothly between the calculated directions. The conductivity mass is from the carriers' mean squared speed in those bands, by Boltzmann's weights. Their kT is set to two fifths of the phonons' energy, so that a parabolic band's current would be carried at that energy.", "For the coupling and the range of masses, a band is taken as a parabola in each direction, which understates α and the polaron's mass where it flattens further out. Where it doesn't reach the phonons' energy, the parabola is fitted where it comes nearest to that, and is rough. In the coupling, a split-off band counts by its Boltzmann factor at 300 K, or is left out if it's over 0.04 eV away and flat in some direction. A polaron's mass is the conductivity mass times the factor that Feynman's whole solution gives for the ellipsoid that best fits its band."]}, "run_times": {"this_property": ["r²SCAN DFPT Γ-point phonons, permittivity and Born charges with their ground state (16 atoms, 96 k-points, 336-point k-mesh for the density and further k-points of its own for the field's response): 19 min on 4 vCPUs (Intel Xeon Platinum 8488C).", "r²SCAN single point with band energies (16 atoms, 45 k-points, bands at 105 k-points): 9 s on 16 vCPUs (AMD EPYC).", "Together these used 78 vCPU-minutes."]}}